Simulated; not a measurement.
{"formula": "K2MoBrCl6", "space_group": "P1", "property": "magnetic ground state among collinear orders", "method": {"name": "r²SCAN+U+rVV10 (U = 2.7 eV on Mo)", "program": "dft", "known_error": "On oxides and halides with a U in our tests, it told rightly whether a magnet has a net moment or is an antiferromagnet in 158 of 184, missed measured ordered moments by 0.3 μB on average, and gave an order to 10 of 11 that really have none. Its competing phases and elements may have used any of our builds. Put on one zero, their energies agreed within 0.13 meV per atom in nine of ten, but about one magnetic run in fifty ended in another state."}, "notes": ["The moments are spins alone, and a site's is that within a sphere whose radius is about 0.4 of its atom's shortest bond. That holds only a third to three quarters of a 4d or 5d ion's spin.", "A label such as Cl4 counts that element's sites, in the structure's order."], "caution": "Some of these results are doubtful; see the notes after them.", "values": {"magnetic_order": "ferrimagnetic", "kind_of_order_is_decided_in_this_method": false, "net_moment_μB_per_formula_unit": 1.0, "magnetisation_T": 0.037, "site_moments_μB": {"Mo": 1.37, "Br": -0.5, "Cl4": -0.21}, "list_of_orders": [{"order": "spins opposed in all of the Mo–Mo pairs at 6.62 Å, none at 6.81 Å and all at 8.38 Å", "energy_meV_per_magnetic_atom": -0.1}, {"order": "parallel spins on Mo with Br opposed", "energy_meV_per_magnetic_atom": 0}, {"order": "spins opposed in all of the Mo–Mo pairs at 6.62 Å, all at 6.81 Å and none at 8.38 Å", "energy_meV_per_magnetic_atom": 0.3}, {"order": "spins opposed in none of the Mo–Mo pairs at 6.62 Å, all at 6.81 Å and all at 8.38 Å", "energy_meV_per_magnetic_atom": 0.3}]}, "structure": {"cell": {"a": 6.809, "b": 6.622, "c": 8.53, "alpha": 65.76, "beta": 69.53, "gamma": 68.29}, "sites": [["K", "1a", 0, 0, 0], ["K", "1a", 0.374, 0.4649, 0.596], ["Mo", "1a", 0.6087, 0.583, 0.0815], ["Br", "1a", 0.9024, 0.3595, 0.6135], ["Cl", "1a", -0.0152, 0.5684, 0.9217], ["Cl", "1a", 0.237, 0.5856, 0.2487], ["Cl", "1a", 0.4927, 0.9255, 0.8475], ["Cl", "1a", 0.5721, 0.3752, 0.926], ["Cl", "1a", 0.6064, 0.8025, 0.2396], ["Cl", "1a", 0.7299, 0.2361, 0.2977]], "relaxed_in": "r²SCAN+U+rVV10 (U = 2.7 eV on Mo)", "starting_structure": "a calculated one from the Alexandria database"}, "ground_state": {"method": "r²SCAN+U+rVV10", "program": "dft", "energy_above_hull_meV_per_atom": 147}, "notes_on_the_results": {"notes": ["A second start reached a lower form with another magnetic state, so the kind of order isn't decided.", "By their coarse meshes of k-points, the list's energies can be several meV off.", "The crystal's relaxation moved far from the starting structure.", "Started from a learned potential's guess instead, DFT relaxes the crystal into another form, with space group P1 and 29.77 Å³ per atom, which is 4 meV per atom lower. That form is ferromagnetic, with moments of up to 1.37 μB within atomic spheres.", "The magnetic order is undecided, since the lowest states are too close to rank with confidence. One of them has opposed spins and no net moment, and the values are for another.", "No state is clearly lower than this one, of those found from 14 collinear starts. The list's distances and energies, per Mo, are from rougher runs with fewer k-points, on the structure relaxed from parallel spins. With the full k-points, and relaxed only where that promised a gain, the best other state lies 0.1 meV per Mo lower. That is so slight that the state that parallel spins led to is shown by convention. In the rougher runs, an opposed order at +0.3 meV per Mo has a gap in r²SCAN+U+rVV10 that is 0.22 eV wider than parallel spins'. The list leaves out further states, from +4.0 up.", "The electrons with a U may settle in several states, and this is the lowest that a search found in this cell.", "The gap in r²SCAN+U+rVV10 may be too narrow, but a U on Mo or W can also open a gap in a crystal that is really a metal."]}}